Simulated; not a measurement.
{"formula": "ZrRuSn", "space_group": "P-62m", "property": "orbital make-up of the electronic states", "method": {"name": "r²SCAN, with Löwdin's projections of the states", "program": "our DFT code", "known_error": "In our tests on 61 crystals, our DFT code and VASP agreed within 0.05 eV on a centre and 1 point on a share nine times in ten, but another choice of orbitals often changes a share by 10 to 60% of itself, and typically moves a centre by 0.1 eV, or by 0.3 for an early metal's d and 0.7 for a metal's p."}, "notes": ["Our DFT code projects the states on free atoms' orbitals, made orthogonal by Löwdin's method, and our own script averages over energy, so counts and shares are approximate.", "A shell's centre is the mean energy of the middle 80% of its filled states, over all its element's atoms, and its marks are the means around their 10% and 90% points. Its count includes its share of the bonds, so a formally empty shell has one too.", "Energies are from the Fermi level, and states are counted down to −12 eV, or −17 for Zr 4d, Sn 5s and Sn 5p. A shell may have gaps between its marks, so its centre is a mean and needn't be a level. Weight in a distant band can pull a mark far out, and the centre too.", "Densities of states are of both spins, and are converged to about 5%, except beside narrow peaks and in dips. Those at the Fermi level are averaged over about 0.1 eV, so beside a steep edge they take in its tail.", "The rest of the states lies in shells that aren't named, such as most elements' outer s, or in no orbital, as between the atoms. Most metals' empty p shells aren't projected on, so their neighbours' counts and shares take in part of that weight.", "These states are calculated without spin–orbit coupling, which would split Sn 5p."], "structure": {"cell": {"a": 7.639, "c": 3.337}, "sites": [["Zr", "3f", 0.3891, 0, 0], ["Ru", "1a", 0, 0, 0], ["Ru", "2d", "1/3", "2/3", 0.5], ["Sn", "3g", 0.7195, 0, 0.5]], "relaxed_in": "r²SCAN", "starting_structure": "a calculated one from the Alexandria database"}, "values": {"filled_shells": {"Zr 4d": {"electrons_per_atom": 3.0, "centre_eV": -2.33, "lower_mark_eV": -5.5, "upper_mark_eV": -0.5}, "Ru 4d": {"electrons_per_atom": 7.5, "centre_eV": -2.26, "lower_mark_eV": -4.1, "upper_mark_eV": -1.0}, "Sn 5s": {"electrons_per_atom": 1.3, "centre_eV": -8.31, "lower_mark_eV": -9.7, "upper_mark_eV": -4.6}, "Sn 5p": {"electrons_per_atom": 2.8, "centre_eV": -3.36, "lower_mark_eV": -5.7, "upper_mark_eV": -0.8}}, "states_at_the_fermi_level_per_eV_per_atom": 0.36, "mean_states_per_eV_per_atom_in_ranges_from_the_fermi_level": {"−1.5 to 0 eV": 0.74, "−0.3 to 0 eV": 0.44, "0 to 0.3 eV": 0.48, "0 to 1.5 eV": 0.51}, "shares_at_the_fermi_level_percent": {"Ru 4d": 49, "Zr 4d": 23, "Sn 5p": 19, "Sn 5s": 1, "the rest": 7}, "states_at_the_fermi_level_per_eV_per_atom_of_its_element": {"Zr 4d": 0.25, "Ru 4d": 0.53, "Sn 5s": 0.013, "Sn 5p": 0.2}}, "ground_state": {"method": "r²SCAN", "program": "our DFT code", "energy_above_hull_meV_per_atom": 42, "magnetic_order": "none"}, "notes_on_the_results": {"notes": ["Within 1.5 eV of the Fermi level the density of states, per eV and atom and averaged over about 0.1 eV, is highest (1.36) at the lower end of that range. Within 1.5 eV of the Fermi level it is lowest (0.13) at +0.70 eV."]}, "run_times": {"this_property": ["Our DFT code, r²SCAN single point with density of states (9 atoms, 396 k-points, 2,000-point k-mesh for the density of states): 29 s on 16 vCPUs (AMD EPYC)."]}}